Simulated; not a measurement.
{"formula": "TiNb4", "space_group": "Fmmm", "property": "relaxed structure and formation energy", "method": {"name": "r²SCAN", "program": "dft", "known_error": "On alloys and other crystals with few anions or none in our tests, it missed measured formation enthalpies by 0.05 eV per atom and volumes by 1.5% on average. Its competing phases and elements may have used any of our builds. Put on one zero, their energies agreed within 0.13 meV per atom in nine of ten, but about one magnetic run in fifty ended in another state."}, "notes": ["A learned potential took the relaxation's first steps, and DFT finished it. No distortion of lower symmetry was looked for, except any that an order of spins or orbitals brings, so the crystal may be unstable against one.", "The hull is built from a list of measured and predicted phases of these elements, in the same method. Most of those were relaxed by a learned potential and then loosely by DFT, which in a few left the potential's cell as it was.", "In our tests the cohesive energies of 22 transition metals missed by 0.4 eV per atom on average, and a compound carries its elements' errors in proportion.", "The states at the Fermi level are averaged over about 0.1 eV.", "A label such as Nb1 counts that element's sites, in the structure's order.", "The formation energy is relative to ω-Ti (lower in r²SCAN than its usual form) and bcc Nb.", "r²SCAN can give a metal moments that are too large, or that the real one lacks, and can choose the wrong order."], "caution": "Some of these results are doubtful; see the notes after them.", "values": {"formation_energy_eV_per_atom": 0.016, "energy_above_hull_meV_per_atom": 16, "cohesive_energy_eV_per_atom": 6.07, "band_gap_eV": 0.0, "states_at_fermi_level_per_eV_per_atom": 1.35, "unenhanced_sommerfeld_coefficient_mJ_per_K2_per_mol_of_atoms": 3.17, "density_g_per_cm3": 7.79, "volume_Å3_per_atom": 17.89, "magnetic_order": "antiferromagnetic", "kind_of_order_is_decided_in_this_method": true, "net_moment_μB_per_formula_unit": 0.0, "dimensions_of_bonding": 3, "is_polar": false, "nearest_neighbours_Å": {"Nb–Nb": 2.81, "Ti–Ti": 2.81}, "neighbours": {"Ti": "6 Ti (4 at 2.81 and 2 at 3.31 Å) and 8 Nb (4 at 2.88 and 4 at 3.27 Å)", "Nb1": "14 Nb (8 at 2.81 to 2.91 and 6 at 3.30 to 3.31 Å)", "Nb2": "10 Nb (6 at 2.81 to 2.91 and 4 at 3.30 to 3.31 Å) and 4 Ti (2 at 2.88 and 2 at 3.27 Å)"}, "lowest_mixture_of_other_formulas": [{"formula": "Nb", "share_of_atoms": 0.8}, {"formula": "Ti", "share_of_atoms": 0.2}], "energy_above_that_mixture_meV_per_atom": 16}, "structure": {"cell": {"a": 3.314, "b": 4.542, "c": 23.775}, "sites": [["Ti", "4a", 0, 0, 0], ["Nb", "8i", 0, 0, 0.1996], ["Nb", "8i", 0, 0, 0.401]], "relaxed_in": "r²SCAN", "before_relaxation": {"source": "a calculated one, made by putting other elements into a structure from the Materials Project or the Crystallography Open Database and relaxing it with the learned potential PET-OMat", "space_group": "Fmmm", "cell": {"a": 3.326, "b": 4.582, "c": 23.691}, "sites": [["Ti", "4a", 0, 0, 0], ["Nb", "8i", 0, 0, 0.1993], ["Nb", "8i", 0, 0, 0.4022]]}}, "notes_on_the_results": {"notes": ["Another structure of this formula, one from Alexandria in space group C2/m, lies 5 meV per atom below the crystal, which counts as a tie, and has nearly the same volume.", "In its magnetic order, a distortion strains the crystal by up to 2.0%, which is averaged out in the structure that is given."]}, "run_times": {"relaxation_and_ground_state": ["The learned potential PET-MAD, first guess at the structure, which DFT may not use (5 atoms): 12 s on 4 vCPUs (AMD EPYC).", "r²SCAN single point, 11 runs: from 9 s (5 atoms, 384 k-points, light settings) to 38 s (5 atoms, 945 k-points, spin-polarised) on 4 vCPUs (AMD EPYC), summing to 3.7 min.", "r²SCAN single point, 5 runs (spin-polarised): from 14 s (10 atoms, 240 k-points, light settings) to 98 s (20 atoms, 192 k-points, light settings) on 16 vCPUs (AMD EPYC), summing to 3.4 min.", "r²SCAN relaxation, 6 runs (spin-polarised): from 16 s (5 atoms, 432 k-points, 6 steps) to 60 s (10 atoms, 640 k-points, 5 steps) on 16 vCPUs (AMD EPYC), summing to 3.1 min.", "r²SCAN single point (10 atoms, 192 k-points, spin-polarised, light settings): 59 s on 4 vCPUs (AMD EPYC).", "r²SCAN single point, 2 runs (spin-polarised, light settings): 24 s (10 atoms, 320 k-points) and 44 s (20 atoms, 96 k-points) on 16 vCPUs (AMD EPYC).", "r²SCAN single point with band energies, 2 runs (10 atoms, 640 k-points, bands at 328 k-points, spin-polarised): 40 to 60 s each on 16 vCPUs (AMD EPYC).", "Together these used 2.8 vCPU-hours."]}}